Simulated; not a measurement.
{"formula": "Ho3Si3O10F", "space_group": "P2_1/c", "property": "orbital make-up of the electronic states", "method": {"name": "r²SCAN, with Löwdin's projections of the states", "program": "our DFT code", "known_error": "In our tests on 61 crystals, our DFT code and VASP agreed within 0.05 eV on a centre and 1 point on a share nine times in ten, but another choice of orbitals often changes a share by 10 to 60% of itself, and typically moves a centre by 0.1 eV, or by 0.3 for an early metal's d and 0.7 for a metal's p."}, "notes": ["Our DFT code projects the states on free atoms' orbitals, made orthogonal by Löwdin's method, and our own script averages over energy, so counts and shares are approximate.", "A shell's centre is the mean energy of the middle 80% of its filled states, over all its element's atoms, and its marks are the means around their 10% and 90% points. Its count includes its share of the bonds, so a formally empty shell has one too.", "What a shell has below the lowest energy that is counted, as in the 2s bands of N, O and F, is left out, so its count can be short.", "Energies are from the valence-band top, and states are counted down to −12 eV. A shell may have gaps between its marks, so its centre is a mean and needn't be a level. Weight in a distant band can pull a mark far out, and the centre too.", "The shares of the highest filled and the lowest empty state are means over any states that are degenerate with them. Those within 0.3 eV can differ, since a flatter band nearby can outweigh that state.", "The d shell of Ho is wide enough to take in part of the neighbours' states, so its weight in the filled states can be too high.", "The remaining notes are on the crystal's structure and ground state.", "Ho is calculated as trivalent, with its 4f electrons held in the core, so their moment and levels are left out. Its PAW file is pslibrary's, regenerated with an added f projector that was set by agreement with VASP.", "The gap in r²SCAN is usually too narrow, but the 4f levels that are left out, above all Pr's and Tb's, can really lie inside a wide gap, and make the real one narrower still."], "caution": "Some of these results are doubtful; see the notes after them.", "values": {"filled_shells": {"Ho 5d": {"electrons_per_atom": 1.1, "centre_eV": -2.98, "lower_mark_eV": -4.9, "upper_mark_eV": -1.0}, "Si 3p": {"electrons_per_atom": 0.9, "centre_eV": -3.99, "lower_mark_eV": -6.1, "upper_mark_eV": -2.1}, "O 2p": {"electrons_per_atom": 5.1, "centre_eV": -2.3, "lower_mark_eV": -5.2, "upper_mark_eV": -0.5}, "F 2p": {"electrons_per_atom": 5.5, "centre_eV": -3.76, "lower_mark_eV": -4.7, "upper_mark_eV": -2.4}}, "shares_within_0.3_eV_of_the_valence_band_top_percent": {"O 2p": 95, "Ho 5d": 2, "Si 3p": 1, "F 2p": 1, "the rest": 2}, "shares_within_0.3_eV_of_the_conduction_band_bottom_percent": {"Ho 5d": 21, "O 2p": 3, "Si 3p": 3, "the rest": 73}, "shares_of_the_highest_filled_state_percent": {"O 2p": 96, "Ho 5d": 1, "Si 3p": 1, "the rest": 1}, "shares_of_the_lowest_empty_state_percent": {"Ho 5d": 13, "Si 3p": 2, "O 2p": 1, "the rest": 83}}, "structure": {"cell": {"a": 7.293, "b": 11.09, "c": 11.866, "beta": 120.29}, "sites": [["Ho", "4e", 0.0959, 0.2281, 0.1889], ["Ho", "4e", 0.244, 0.0318, 0.9813], ["Ho", "4e", 0.3053, 0.0982, 0.5042], ["Si", "4e", 0.214, 0.5367, 0.2082], ["Si", "4e", 0.2158, 0.587, 0.7409], ["Si", "4e", 0.3778, 0.7444, 0.1099], ["O", "4e", 0.0052, 0.6043, 0.1919], ["O", "4e", 0.0133, 0.1446, 0.8033], ["O", "4e", 0.1501, 0.0243, 0.1373], ["O", "4e", 0.1541, 0.0904, 0.6292], ["O", "4e", 0.2133, 0.68, 0.4824], ["O", "4e", 0.3031, 0.6074, 0.1217], ["O", "4e", 0.3503, 0.5505, 0.8926], ["O", "4e", 0.3874, 0.6787, 0.7318], ["O", "4e", 0.3971, 0.5213, 0.3617], ["O", "4e", 0.3957, 0.2265, 0.381], ["F", "4e", 0.2561, 0.2146, 0.0604]], "relaxed_in": "r²SCAN", "starting_structure": "a measured one from the Crystallography Open Database"}, "ground_state": {"method": "r²SCAN", "program": "our DFT code", "energy_above_hull_meV_per_atom": 0, "magnetic_order_without_4f_moments": "none"}, "notes_on_the_results": {"notes": ["The rest of the states lies in shells that aren't named, such as most elements' outer s, or in no orbital, as between the atoms. At the conduction-band bottom it is so large that the named shells are a poor description. Most metals' empty p shells aren't projected on, so their neighbours' counts and shares take in part of that weight."]}, "run_times": {"this_property": ["Our DFT code, r²SCAN single point with density of states (68 atoms, 36 k-points, 240-point k-mesh for the density of states): 4.8 min on 16 vCPUs (AMD EPYC)."]}}